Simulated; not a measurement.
{"material": "amorphous Sn₅₁In₄₉ oxide", "family": "amorphous oxide semiconductors", "design": {"base": "In", "second": "Sn", "second_percent": 51, "third": null, "third_percent": 0, "fourth": null, "fourth_percent": 0}, "nominal_atomic_percent": {"In": 17.79, "O": 63.7, "Sn": 18.51}, "method": "One cell of this glass, which learned potentials quenched from the melt and DFT then relaxed. One cell's values scatter about the glass's. Springs kept the hot anions from pairing. So fast a quench leaves more disorder than a real glass has, and the composition may really crystallise or unmix. VASP then calculated the cells in r²SCAN+rVV10 at one k-point, without spin. A cell counts as relaxed if no force is over 0.15 eV/Å. A learned potential proposes how the ions follow a strain or a field, and directions in which it slides are pinned. That can leave one cell's modulus a fifth too high. The moduli are Voigt's averages, an upper bound. Neighbours are counted within 1.32 times the cation's usual distance to its three nearest anions, and their means are over the cations. The mean bond length averages each kind of bond's median. The formation energy is from the elements' crystals and molecules, whose runs had their own cutoff and k-meshes, with no correction. The electrons' responses are plain r²SCAN's. ε∞ is from our DFT code, by perturbation theory on a 3×3×3 mesh, with the cells as VASP had relaxed them. The ions' part of κ is VASP's, with Born charges from a finite field at one k-point. The spectrum is VASP's, of independent electrons on a 3×3×3 mesh, with the empty bands raised by HSE06's shift. Tauc's line is fitted where α is 30,000 to 200,000 per cm, and no gap is given where it ends well below the cells' lowest transitions. The index is at 633 nm, from our DFT code's ε∞, with that spectrum's dispersion.", "check_against_measurements": {"summary": "Against measurements on dense films and bulk glasses of oxides and oxynitrides, this method's mean error, and its root-mean-square error in a change, were: density 1% low and 5% (45 cases); Young's modulus 18% low and 21% (29 cases); index 1% high and 3% (34 cases); dielectric constant κ 3% low and 37% (76 cases); Tauc gap 13% low and 23% (31 cases, and 1 with no value). Over amorphous materials of all sorts, they were 1% high and 2% for 50 bond lengths, and 1% high and 13% for 53 coordination numbers. No formation energy or thermal conductivity was compared. Those cases had ε∞ from VASP's finite field at one k-point, so the index and κ with our DFT code's ε∞ haven't been compared with measurements.", "properties": {"density": {"bar": "met", "least_change_taken_as_resolved": "12%"}, "Young's modulus": {"bar": "missed, with an error in a change of 21% (23% among films), against a bar of 11% and 64% for predicting no change", "least_change_taken_as_resolved": "26%"}, "refractive index": {"bar": "missed, with an error in a change of 4.1% among films, against a bar of 3.5% and 19% for predicting no change", "least_change_taken_as_resolved": "7%"}, "dielectric constant κ": {"bar": "missed, with an error in a change of 37% (45% among films), against a bar of 15% and 90% for predicting no change", "least_change_taken_as_resolved": "57%"}, "mean bond length": {"bar": "missed, with an error in a change of 2.7% among films, against a bar of 2% and 22% for predicting no change", "least_change_taken_as_resolved": "4%"}, "mean coordination number": {"bar": "missed, with an error in a change of 13% (15% among films), against a bar of 10% and 69% for predicting no change", "least_change_taken_as_resolved": "17%"}}}, "atoms_in_the_cell": {"In": 18, "O": 65, "Sn": 19}, "density_g_per_cm3": 6.632, "youngs_modulus_gpa": 107.332, "mean_coordination": 5.703, "mean_bond_length_angstrom": 2.102, "formation_energy_ev_per_atom": -1.772, "static_dielectric_constant": 14.476, "refractive_index": 2.141, "bulk_modulus_gpa": 101.867, "shear_modulus_gpa": 40.521, "electronic_dielectric_constant": 4.328, "hse06_gap_between_levels_at_gamma_ev": 2.23, "failures": [], "structure_from_the_learned_potential": {"cubic_cell_side_angstrom": 11.066, "positions_angstrom": {"In": [[6.583, 0.145, 6.322], [7.351, 4.381, 6.159], [3.151, 9.72, 7.216], [7.176, 4.713, 0.821], [7.186, 2.042, 9.125], [6.173, 9.205, 8.855], [0.569, 9.776, 9.991], [9.243, 10.041, 8.089], [0.964, 7.161, 7.34], [2.744, 8.008, 4.315], [6.074, 8.159, 1.594], [3.137, 0.642, 4.149], [0.057, 10.035, 5.746], [8.825, 7.454, 5.63], [10.838, 8.24, 2.589], [2.115, 4.183, 8.581], [1.272, 1.359, 7.497], [5.652, 0.553, 1.172]], "O": [[2.841, 2.424, 10.67], [6.497, 3.25, 4.421], [7.441, 6.857, 0.594], [6.483, 4.087, 10.041], [2.366, 5.91, 0.431], [3.186, 2.365, 7.93], [0.468, 2.874, 8.792], [1.936, 5.289, 6.719], [0.526, 3.968, 0.549], [3.03, 9.865, 3.256], [4.283, 1.481, 2.599], [10.471, 6.335, 1.692], [9.91, 1.987, 3.93], [8.638, 3.022, 7.208], [4.073, 8.541, 5.748], [10.386, 10.143, 3.71], [4.543, 10.53, 8.495], [9.156, 9.423, 6.101], [6.432, 9.129, 6.661], [9.7, 4.907, 10.162], [8.604, 2.181, 10.542], [3.59, 3.158, 4.802], [4.134, 7.705, 0.85], [1.864, 7.675, 2.418], [1.505, 1.417, 2.894], [7.589, 0.608, 4.526], [4.608, 0.754, 5.668], [7.455, 11.033, 8.296], [0.939, 2.86, 5.946], [5.397, 5.079, 2.039], [6.288, 10.128, 2.425], [10.413, 0.759, 6.808], [7.03, 6.372, 5.484], [6.691, 9.454, 10.928], [3.755, 10.713, 0.435], [1.165, 5.993, 9.235], [4.928, 7.541, 3.311], [0.651, 9.96, 1.339], [8.636, 4.076, 2.24], [10.021, 6.547, 7.17], [9.643, 10.23, 10.188], [10.213, 7.489, 10.314], [5.213, 7.302, 9.251], [8.991, 8.951, 1.809], [10.127, 6.945, 4.131], [3.767, 5.167, 9.342], [8.76, 0.678, 2.064], [0.231, 1.513, 0.591], [0.173, 9.258, 7.954], [6.551, 2.509, 1.818], [1.947, 0.048, 9.015], [3.133, 3.942, 2.252], [9.208, 4.342, 4.995], [7.541, 8.476, 4.094], [1.981, 8.494, 10.702], [7.505, 5.605, 8.007], [5.28, 4.498, 6.936], [2.724, 7.938, 8.159], [1.991, 11.019, 5.966], [3.047, 5.892, 4.094], [5.561, 1.32, 10.313], [6.251, 2.039, 7.28], [8.149, 8.189, 8.939], [0.697, 4.294, 3.448], [1.119, 8.249, 5.538]], "Sn": [[3.681, 0.824, 9.798], [4.572, 2.628, 6.494], [10.006, 5.136, 3.286], [10.017, 2.6, 5.863], [1.907, 2.665, 1.317], [8.147, 10.167, 3.267], [10.364, 2.891, 10.397], [5.855, 7.945, 5.087], [8.015, 2.301, 3.236], [8.561, 8.642, 10.96], [1.952, 4.398, 4.946], [0.333, 5.922, 0.01], [4.973, 3.308, 3.006], [3.516, 6.039, 2.102], [2.668, 9.3, 1.37], [5.663, 5.372, 8.754], [3.219, 7.067, 9.924], [10.807, 0.549, 2.31], [9.097, 6.353, 8.895]]}}, "structure_relaxed_by_dft": {"cubic_cell_side_angstrom": 11.032, "positions_angstrom": {"In": [[6.567, 0.141, 6.299], [7.318, 4.345, 6.157], [3.147, 9.685, 7.196], [7.197, 4.684, 0.779], [7.167, 2.047, 9.085], [6.157, 9.186, 8.825], [0.561, 9.744, 9.968], [9.217, 10.041, 8.056], [0.963, 7.121, 7.335], [2.728, 7.969, 4.307], [6.075, 8.126, 1.584], [3.133, 0.655, 4.137], [0.06, 9.99, 5.729], [8.78, 7.423, 5.641], [10.803, 8.212, 2.593], [2.112, 4.144, 8.615], [1.262, 1.345, 7.477], [5.66, 0.537, 1.146]], "O": [[2.82, 2.461, 10.606], [6.482, 3.242, 4.387], [7.436, 6.837, 0.563], [6.446, 4.067, 9.989], [2.367, 5.887, 0.426], [3.195, 2.332, 7.922], [0.437, 2.862, 8.756], [1.934, 5.242, 6.727], [0.513, 3.966, 0.546], [3.011, 9.832, 3.261], [4.294, 1.46, 2.585], [10.423, 6.32, 1.691], [9.896, 1.975, 3.913], [8.655, 3.043, 7.246], [4.051, 8.462, 5.758], [10.348, 10.112, 3.704], [4.535, 10.512, 8.461], [9.116, 9.4, 6.074], [6.405, 9.093, 6.635], [9.622, 4.901, 10.164], [8.541, 2.205, 10.551], [3.58, 3.124, 4.773], [4.136, 7.693, 0.832], [1.859, 7.634, 2.405], [1.506, 1.411, 2.879], [7.571, 0.618, 4.513], [4.587, 0.728, 5.672], [7.42, 11.015, 8.275], [0.939, 2.826, 5.913], [5.406, 5.076, 2.012], [6.264, 10.093, 2.432], [10.36, 0.745, 6.801], [6.987, 6.328, 5.466], [6.667, 9.455, 10.899], [3.729, 10.705, 0.429], [1.128, 5.953, 9.207], [4.908, 7.513, 3.288], [0.647, 9.932, 1.341], [8.639, 4.051, 2.212], [9.989, 6.501, 7.153], [9.606, 10.235, 10.16], [10.198, 7.493, 10.287], [5.218, 7.29, 9.232], [8.961, 8.92, 1.807], [10.074, 6.921, 4.131], [3.756, 5.163, 9.32], [8.728, 0.67, 2.048], [0.217, 1.504, 0.575], [0.173, 9.218, 7.93], [6.543, 2.504, 1.785], [1.933, 0.05, 8.999], [3.139, 3.927, 2.221], [9.164, 4.31, 4.978], [7.506, 8.429, 4.071], [1.971, 8.465, 10.676], [7.474, 5.606, 7.977], [5.231, 4.5, 6.906], [2.719, 7.91, 8.152], [1.981, 10.978, 5.945], [3.058, 5.856, 4.089], [5.543, 1.336, 10.267], [6.285, 2.085, 7.2], [8.133, 8.185, 8.898], [0.71, 4.296, 3.429], [1.099, 8.194, 5.519]], "Sn": [[3.668, 0.844, 9.756], [4.558, 2.616, 6.471], [9.975, 5.118, 3.281], [9.98, 2.582, 5.858], [1.894, 2.666, 1.301], [8.125, 10.131, 3.271], [10.307, 2.892, 10.365], [5.825, 7.9, 5.07], [7.995, 2.295, 3.214], [8.542, 8.639, 10.92], [1.956, 4.375, 4.944], [0.333, 5.919, 0.023], [4.973, 3.296, 2.964], [3.519, 6.022, 2.094], [2.664, 9.281, 1.369], [5.636, 5.364, 8.716], [3.232, 7.061, 9.911], [10.774, 0.553, 2.304], [9.064, 6.342, 8.879]]}}, "run_times": ["r²SCAN response to a field in our DFT code, 4 runs (99 to 102 atoms): 29 to 30 s each on one H100."]}